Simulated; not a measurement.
{"material": "NbAu₂ on AlGaN₂(10-10)", "family": "contacts to nitride semiconductors", "design": {"semiconductor": "AlGaN2", "face": "(10-10)", "contact": "NbAu2"}, "name": "NbAu₂ on AlGaN₂(10-10)", "semiconductor": "AlGaN2", "semiconductor_face": "(10-10)", "contact": "NbAu2", "contact_structure": "relaxed from COD 1510446", "contact_space_group": "P6/mmm", "spin": "none, so any magnetic order is left out", "terminating_element": null, "segregated_element": null, "method": "Periodic cells of alternating semiconductor and contact, each with two interfaces and its own orientation of the contact, which takes the strain. The learned potential PET-MAD chose each cell's endings and arrangement. Our DFT code then relaxed all but the semiconductor's middle in r²SCAN (PAW, 480 eV). A barrier joins r²SCAN's Fermi level to the bulk's HSE06 band edges through the electrostatic potential in that middle, with spin–orbit coupling in the valence edge. It is the named face's, and the interface energy is the mean of that face's and the opposite one's. The interface energy is against the bulk semiconductor and the strained contact, whose strain energy is the learned potential's, at the chemical potentials given, which are in the middle of any range that is left free, and against the pure element for any added atoms. That with no reservoir has each cell at the potentials that favour it least, of those that the two crystals allow with the difference between the two mixed elements held as given. A relaxation has settled once its forces are under 0.12 eV/Å and the next step promises under 0.03 eV, or once they are under 0.35 eV/Å and two steps have gained under 0.03 eV.", "check_against_measurements": {"summary": "This method failed its comparison with measurements on such contacts. Against published electron barriers of 13 contacts on GaN and AlN, it was 1.16 eV off (root mean square), though studies of n-type and p-type layers differ by more than that among themselves. Within one study, the difference between two contacts was 1.00 eV off, which is worse than the 0.42 eV of predicting none. AlGaN₂, BN, most compounds and interface energies are unchecked. That comparison came before the search was made to favour stoichiometric faces, and a rerun of most of its cases was still worse than predicting none. The calculated gaps of GaN and AlN are 3.15 and 5.61 eV, against a measured 3.43 (Liu et al., MRS Proceedings) and 6.02 (Physical Review B 82, 075208, 2010). So these values are this method's, and aren't known to be a real contact's.", "properties": {}}, "notes": ["with one cell, the barrier is that of the arrangement found, and another search could give a different one", "this face is nonpolar, but the ordered crystal's two sides differ, so the barrier is one side's, and is rough, as the potential's slope in the semiconductor's middle is followed in a straight line to the face", "every interface is clean and at 0 K; the search lets the outer 3 to 4 Å of each crystal mix, which for a reactive metal can take up most or all of the contact, as that may be only 11 Å thick", "the search is short and can miss the lowest arrangement, and the barriers have no image lowering or band bending", "the k-mesh is shifted to leave out the zone's centre, so states at a band's very edge aren't sampled; a negative barrier means that the Fermi level lies in the band, and its size is rough", "VASP supplied the band edges' small steps from the k-mesh to the true extrema, and the spin–orbit shift", "the two mixed elements' chemical potentials differ as the energies of formation of AlN and GaN do, or as nearly as the contact allows", "in choosing the cells, any more or less N than a stoichiometric face has was priced at whichever end of the semiconductor's range of chemical potentials favours it least", "AlGaN₂ is an ordered crystal, which stands for the alloy with equal parts"], "electron_barrier_eV": 1.66, "hole_barrier_eV": 2.52, "hse06_band_gap_eV": 4.18, "interface_energy_J_per_m2": 1.43, "interface_energy_with_no_reservoir_J_per_m2": 1.53, "values_are": "means over the cells", "cells_without_a_result": 0, "barrier_standard_error_eV": 0.27, "barrier_standard_error_is": "from the 0.27 eV by which such a contact's cells usually scatter", "chemical_potentials_against_the_elements_eV": {"Al": -2.6, "Ga": -0.65, "N": -0.65, "Nb": -0.25, "Au": -0.13}, "cells": [{"contact_face": "(10-10)", "contact_strains_percent": [-0.1, -5.9], "area_angstrom2": 48.1, "formula": "Al27Au23Ga30N57Nb14", "electron_barrier_eV": 1.66, "hole_barrier_eV": 2.52, "interface_energy_J_per_m2": 1.43, "rough_electron_barrier_at_the_opposite_face_eV": 1.52, "k_mesh": [6, 4, 1], "largest_force_eV_per_angstrom": 0.062, "relaxation_settled": true, "thickest_mixed_layer_angstrom": 0.0, "contact_atoms": 37, "contact_atoms_over_3.6_angstrom_from_the_semiconductors": 24, "structure_from_the_learned_potential": {"lattice_angstrom": [[0.0, 5.098, 0.0], [-9.436, 0.0, 0.0], [0.6, -0.814, 40.3]], "species": ["Au", "Au", "Au", "Au", "Au", "Au", "Au", "Nb", "Nb", "Ga", "Ga", "N", "Ga", "N", "N", "N", "N", "N", "Al", "Al", "Al", "Ga", "N", "Ga", "Ga", "N", "N", "N", "Al", "N", "N", "Al", "Al", "N", "N", "N", "Ga", "Ga", "Ga", "Al", "N", "Al", "N", "Al", "N", "Ga", "N", "Ga", "N", "Ga", "N", "Al", "N", "Al", "N", "Al", "N", "Ga", "N", "Ga", "N", "Ga", "N", "Al", "N", "Al", "N", "Al", "N", "Ga", "N", "Ga", "N", "Ga", "N", "Al", "N", "Al", "N", "Al", "N", "Ga", "N", "Ga", "N", "Ga", "N", "Al", "N", "Al", "N", "Al", "N", "Ga", "N", "Ga", "N", "Ga", "N", "Al", "Al", "Al", "N", "N", "N", "N", "N", "N", "Ga", "Ga", "Ga", "Al", "Al", "Al", "N", "N", "N", "N", "N", "N", "Ga", "Ga", "Ga", "Nb", "Nb", "Nb", "Au", "Au", "Nb", "Au", "Au", "Au", "Au", "Au", "Au", "Nb", "Nb", "Nb", "Nb", "Au", "Au", "Au", "Au", "Au", "Au", "Au", "Au", "Nb", "Nb", "Nb", "Nb"], "cartesian_positions_angstrom": [[-2.738, 3.645, -16.863], [-6.866, 0.99, -16.832], [-0.074, 4.856, -16.794], [-4.047, 1.12, -16.016], [-0.831, 2.21, -15.535], [-7.42, 3.369, -15.495], [-4.644, 3.626, -14.877], [-1.866, 4.998, -14.327], [-7.965, 0.736, -14.244], [-9.35, 3.061, -13.295], [-2.97, 2.668, -13.247], [-0.099, 5.123, -13.222], [-6.234, 2.722, -13.22], [-2.943, 0.714, -13.053], [-6.59, 0.773, -13.008], [-6.288, 3.256, -11.381], [-3.133, 3.223, -11.379], [-9.426, 3.158, -11.347], [-3.146, 5.11, -11.306], [-6.31, 5.137, -11.297], [-0.017, 5.059, -11.285], [-4.707, 2.56, -10.465], [-4.723, 0.599, -10.449], [-7.853, 2.526, -10.448], [-1.575, 2.523, -10.445], [-1.572, 0.569, -10.421], [-7.89, 0.571, -10.414], [-4.718, 3.214, -8.652], [-4.72, 5.108, -8.612], [-7.86, 3.203, -8.642], [-1.57, 3.203, -8.64], [-1.573, 5.096, -8.596], [-7.869, 5.096, -8.594], [-6.29, 0.582, -7.719], [-3.15, 0.582, -7.719], [-0.003, 0.576, -7.707], [-3.147, 2.547, -7.719], [-6.287, 2.546, -7.718], [-9.434, 2.54, -7.715], [-6.29, 0.009, -5.892], [-6.29, 3.212, -5.911], [-3.146, 0.009, -5.892], [-3.146, 3.212, -5.912], [-9.436, 0.006, -5.887], [-9.436, 3.21, -5.909], [-7.864, 2.55, -4.994], [-7.864, 0.584, -4.994], [-4.718, 2.55, -4.994], [-4.718, 0.584, -4.994], [-1.573, 2.55, -4.994], [-1.573, 0.584, -4.994], [-4.718, 0.012, -3.178], [-4.718, 3.217, -3.178], [-1.573, 0.012, -3.178], [-1.573, 3.217, -3.178], [-7.864, 0.012, -3.178], [-7.864, 3.217, -3.178], [-6.291, 2.55, -2.27], [-6.291, 0.584, -2.27], [-3.145, 2.55, -2.27], [-3.145, 0.584, -2.27], [-9.436, 2.55, -2.27], [-9.436, 0.584, -2.27], [-3.145, 0.012, -0.454], [-3.145, 3.217, -0.454], [-9.436, 0.012, -0.454], [-9.436, 3.217, -0.454], [-6.291, 0.012, -0.454], [-6.291, 3.217, -0.454], [-4.718, 2.55, 0.454], [-4.718, 0.584, 0.454], [-1.573, 2.55, 0.454], [-1.573, 0.584, 0.454], [-7.864, 2.55, 0.454], [-7.864, 0.584, 0.454], [-1.573, 0.012, 2.27], [-1.573, 3.217, 2.27], [-7.864, 0.012, 2.27], [-7.864, 3.217, 2.27], [-4.718, 0.012, 2.27], [-4.718, 3.217, 2.27], [-3.145, 2.55, 3.178], [-3.145, 0.584, 3.178], [-9.436, 2.55, 3.178], [-9.436, 0.584, 3.178], [-6.291, 2.55, 3.178], [-6.291, 0.584, 3.178], [-9.436, 0.012, 4.994], [-9.436, 3.217, 4.994], [-6.291, 0.012, 4.994], [-6.291, 3.217, 4.994], [-3.145, 0.012, 4.994], [-3.145, 3.217, 4.994], [-1.572, 2.553, 5.894], [-1.572, 0.589, 5.904], [-7.865, 2.553, 5.894], [-7.866, 0.589, 5.906], [-4.717, 2.554, 5.895], [-4.717, 0.589, 5.906], [-1.569, 5.105, 7.698], [-7.869, 5.109, 7.702], [-4.714, 5.109, 7.703], [-1.57, 3.214, 7.728], [-7.869, 3.216, 7.73], [-4.712, 3.216, 7.732], [-6.295, 0.591, 8.607], [-3.134, 0.585, 8.622], [-0.009, 0.586, 8.633], [-6.291, 2.55, 8.61], [-3.138, 2.55, 8.628], [-0.003, 2.551, 8.63], [-6.3, 5.121, 10.394], [-3.129, 5.105, 10.4], [-0.006, 5.108, 10.418], [-6.292, 3.242, 10.436], [-0.004, 3.222, 10.461], [-3.127, 3.22, 10.461], [-4.711, 0.629, 11.235], [-7.876, 0.62, 11.282], [-1.574, 0.597, 11.376], [-7.84, 2.673, 11.464], [-4.732, 2.684, 11.452], [-1.563, 2.661, 11.498], [-4.695, 0.465, 13.194], [-7.78, 0.507, 13.266], [-1.698, 0.406, 13.361], [-9.308, 3.039, 13.617], [-3.325, 3.089, 13.646], [-6.286, 3.062, 13.975], [-6.088, 0.526, 15.523], [-1.652, 2.213, 15.64], [-9.4, 4.96, 15.645], [-2.825, 4.812, 16.392], [-8.081, 2.324, 16.316], [-5.255, 3.181, 16.539], [-0.612, 3.47, 18.018], [-7.632, 4.693, 17.942], [-2.948, 2.167, 18.023], [-5.22, 0.793, 18.072], [-7.65, 2.15, 19.136], [-5.258, 3.358, 19.319], [-0.555, 0.883, 19.103], [-2.925, 4.727, 19.28], [-8.818, 4.066, 20.707], [-6.472, 0.266, 20.706], [-1.722, 2.748, 20.709], [-4.091, 1.496, 20.975], [-1.695, 0.214, 22.082], [-8.848, 1.502, 22.049], [-4.113, 4.062, 21.969], [-6.491, 2.788, 22.008]]}, "structure_relaxed_in_r2scan": {"lattice_angstrom": [[0.0, 5.098, 0.0], [-9.436, 0.0, 0.0], [0.428, -0.862, 40.295]], "species": ["Au", "Au", "Au", "Au", "Au", "Au", "Au", "Nb", "Nb", "Ga", "Ga", "N", "Ga", "N", "N", "N", "N", "N", "Al", "Al", "Al", "Ga", "N", "Ga", "Ga", "N", "N", "N", "Al", "N", "N", "Al", "Al", "N", "N", "N", "Ga", "Ga", "Ga", "Al", "N", "Al", "N", "Al", "N", "Ga", "N", "Ga", "N", "Ga", "N", "Al", "N", "Al", "N", "Al", "N", "Ga", "N", "Ga", "N", "Ga", "N", "Al", "N", "Al", "N", "Al", "N", "Ga", "N", "Ga", "N", "Ga", "N", "Al", "N", "Al", "N", "Al", "N", "Ga", "N", "Ga", "N", "Ga", "N", "Al", "N", "Al", "N", "Al", "N", "Ga", "N", "Ga", "N", "Ga", "N", "Al", "Al", "Al", "N", "N", "N", "N", "N", "N", "Ga", "Ga", "Ga", "Al", "Al", "Al", "N", "N", "N", "N", "N", "N", "Ga", "Ga", "Ga", "Nb", "Nb", "Nb", "Au", "Au", "Nb", "Au", "Au", "Au", "Au", "Au", "Au", "Nb", "Nb", "Nb", "Nb", "Au", "Au", "Au", "Au", "Au", "Au", "Au", "Au", "Nb", "Nb", "Nb", "Nb"], "cartesian_positions_angstrom": [[-2.66, 3.717, -16.866], [-6.76, 1.051, -16.8], [0.012, 4.914, -16.745], [-3.976, 1.12, -16.017], [-0.874, 2.194, -15.53], [-7.449, 3.376, -15.463], [-4.635, 3.626, -14.917], [-1.871, 4.973, -14.3], [-7.985, 0.761, -14.238], [-9.357, 3.076, -13.305], [-2.991, 2.674, -13.246], [-0.094, 5.129, -13.209], [-6.202, 2.727, -13.244], [-2.95, 0.736, -13.04], [-6.595, 0.803, -13.007], [-6.293, 3.27, -11.383], [-3.138, 3.238, -11.353], [-9.432, 3.165, -11.334], [-3.148, 5.125, -11.315], [-6.322, 5.152, -11.318], [-0.022, 5.061, -11.288], [-4.717, 2.572, -10.476], [-4.733, 0.612, -10.44], [-7.853, 2.533, -10.464], [-1.579, 2.531, -10.448], [-1.575, 0.578, -10.406], [-7.895, 0.58, -10.403], [-4.723, 3.218, -8.642], [-4.725, 5.114, -8.625], [-7.862, 3.205, -8.635], [-1.572, 3.205, -8.626], [-1.576, 5.099, -8.603], [-7.872, 5.099, -8.604], [-6.294, 0.586, -7.713], [-3.153, 0.585, -7.714], [-0.005, 0.579, -7.7], [-3.151, 2.549, -7.726], [-6.29, 2.549, -7.724], [-9.435, 2.541, -7.721], [-6.29, 0.009, -5.9], [-6.29, 3.211, -5.904], [-3.147, 0.009, -5.9], [-3.146, 3.211, -5.905], [-9.437, 0.006, -5.894], [-9.435, 3.209, -5.902], [-7.864, 2.55, -4.994], [-7.864, 0.584, -4.994], [-4.718, 2.55, -4.994], [-4.718, 0.584, -4.994], [-1.573, 2.55, -4.994], [-1.573, 0.584, -4.994], [-4.718, 0.012, -3.178], [-4.718, 3.217, -3.178], [-1.573, 0.012, -3.178], [-1.573, 3.217, -3.178], [-7.864, 0.012, -3.178], [-7.864, 3.217, -3.178], [-6.291, 2.55, -2.27], [-6.291, 0.584, -2.27], [-3.145, 2.55, -2.27], [-3.145, 0.584, -2.27], [-9.436, 2.55, -2.27], [-9.436, 0.584, -2.27], [-3.145, 0.012, -0.454], [-3.145, 3.217, -0.454], [-9.436, 0.012, -0.454], [-9.436, 3.217, -0.454], [-6.291, 0.012, -0.454], [-6.291, 3.217, -0.454], [-4.718, 2.55, 0.454], [-4.718, 0.584, 0.454], [-1.573, 2.55, 0.454], [-1.573, 0.584, 0.454], [-7.864, 2.55, 0.454], [-7.864, 0.584, 0.454], [-1.573, 0.012, 2.27], [-1.573, 3.217, 2.27], [-7.864, 0.012, 2.27], [-7.864, 3.217, 2.27], [-4.718, 0.012, 2.27], [-4.718, 3.217, 2.27], [-3.145, 2.55, 3.178], [-3.145, 0.584, 3.178], [-9.436, 2.55, 3.178], [-9.436, 0.584, 3.178], [-6.291, 2.55, 3.178], [-6.291, 0.584, 3.178], [-9.436, 0.012, 4.994], [-9.436, 3.217, 4.994], [-6.291, 0.012, 4.994], [-6.291, 3.217, 4.994], [-3.145, 0.012, 4.994], [-3.145, 3.217, 4.994], [-1.572, 2.552, 5.908], [-1.571, 0.588, 5.898], [-7.866, 2.551, 5.903], [-7.865, 0.589, 5.896], [-4.715, 2.552, 5.903], [-4.716, 0.589, 5.896], [-1.564, 5.106, 7.711], [-7.863, 5.109, 7.711], [-4.708, 5.109, 7.71], [-1.566, 3.213, 7.723], [-7.868, 3.215, 7.715], [-4.702, 3.215, 7.716], [-6.286, 0.593, 8.596], [-3.129, 0.59, 8.616], [0.001, 0.589, 8.626], [-6.285, 2.55, 8.61], [-3.135, 2.553, 8.65], [0.004, 2.553, 8.652], [-6.285, 5.122, 10.404], [-3.123, 5.108, 10.414], [0.014, 5.109, 10.432], [-6.285, 3.245, 10.392], [0.011, 3.225, 10.459], [-3.129, 3.227, 10.457], [-4.699, 0.631, 11.246], [-7.852, 0.614, 11.283], [-1.56, 0.603, 11.373], [-7.799, 2.676, 11.49], [-4.764, 2.714, 11.484], [-1.554, 2.687, 11.528], [-4.618, 0.51, 13.203], [-7.765, 0.44, 13.273], [-1.657, 0.358, 13.334], [-9.234, 2.965, 13.61], [-3.334, 3.1, 13.63], [-6.235, 3.123, 14.008], [-6.083, 0.583, 15.487], [-1.623, 2.173, 15.6], [-9.396, 4.907, 15.599], [-2.852, 4.761, 16.301], [-8.114, 2.297, 16.37], [-5.362, 3.242, 16.588], [-0.636, 3.503, 18.016], [-7.716, 4.739, 17.969], [-3.0, 2.129, 17.931], [-5.319, 0.814, 18.077], [-7.726, 2.18, 19.193], [-5.319, 3.371, 19.322], [-0.634, 0.903, 19.189], [-2.985, 4.722, 19.186], [-8.872, 4.093, 20.78], [-6.518, 0.281, 20.727], [-1.783, 2.813, 20.722], [-4.108, 1.497, 20.9], [-1.74, 0.304, 22.116], [-8.814, 1.548, 22.117], [-4.214, 4.057, 21.936], [-6.471, 2.793, 22.041]]}}], "notes_on_the_results": {"notes": ["the search could add or remove atoms at the chemical potentials given, as if from a reservoir, and the interface energy includes what that gained; had the two crystals been their only source, with pure elements left over or the alloy's proportions shifted, the same cells would give 1.53 J/m², or less if those elements reacted in turn"]}, "run_times": ["structure search with the learned potential PET-MAD (151 atoms): 773 s on 16 vCPUs (AMD EPYC).", "r²SCAN relaxation in our DFT code (151 atoms): 542 s on 16 vCPUs (Intel Xeon).", "r²SCAN single point in our DFT code (151 atoms): 1,745 s on 16 vCPUs (AMD EPYC)."]}